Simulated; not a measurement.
{"formula": "Pd2Ag6Au", "space_group": "P4_2/mnm", "property": "plasma frequency and Fermi velocity", "method": {"name": "r²SCAN", "program": "The DFT code and BoltzTraP2 26.3.1", "known_error": "In our tests on 28 metals, its plasma frequencies missed the measured ones by 13% in the median and were mostly too high, most of all in the magnets Fe and FeSn, at 1.7 and 2.6 times the measured."}, "notes": ["BoltzTraP2 interpolated the bands from 1152 irreducible k-points. The sums over the Fermi surface are at 300 K, without spin–orbit coupling. The plasma frequency is Drude's, unscreened. All electrons are taken to have one mean free path λ, which isn't calculated. Correlations that make electrons heavier are left out."], "structure": {"cell": {"a": 8.617, "c": 4.045}, "sites": [["Pd", "4f", 0.3341, 0.3341, 0], ["Ag", "4g", 0.3328, 0.6672, 0], ["Ag", "8i", 0.0007, 0.6678, 0], ["Au", "2a", 0, 0, 0]], "relaxed_in": "r²SCAN", "starting_structure": "a calculated one from the Alexandria database"}, "values": {"plasma_frequency_eV": 6.94, "rms_fermi_velocity_1e5_m_per_s": 10.7, "resistivity_times_mean_free_path_1e-16_ohm_m2": 11.2, "lowest_plasma_frequency_eV": 6.79, "highest_plasma_frequency_eV": 7.01, "resistivity_times_mean_free_path_along_best_axis_1e-16_ohm_m2": 11.0, "resistivity_times_mean_free_path_along_worst_axis_1e-16_ohm_m2": 11.6}, "ground_state": {"method": "r²SCAN", "program": "dft", "energy_above_hull_meV_per_atom": 5, "magnetic_order": "none"}, "notes_on_the_results": {"notes": ["The plasma frequency is 7.01 eV in the ab plane and 6.79 along c, with a root mean square of 6.94. On their own k-mesh, these sums have 0.27 states per eV and atom at the Fermi level.", "The resistivity times λ is 11.0 × 10⁻¹⁶ Ω m² in the ab plane and 11.6 along c, with a harmonic mean of 11.2."]}, "run_times": {"this_property": ["r²SCAN single point with band energies, 11 runs (18 atoms, 160 k-points): from 15 s (bands at 90 k-points) to 90 s (bands at 320 k-points) on 16 vCPUs, summing to 8.9 min.", "BoltzTraP2, band interpolation and Boltzmann transport, 5 runs (18 atoms): from 9 s (8 bands, 40 irreducible k-points) to 18 s (8 bands, 1,152 irreducible k-points) on 4 vCPUs (AMD EPYC), summing to 55 s.", "Together these used 2.4 vCPU-hours."]}}